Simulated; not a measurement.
{"formula": "CoSb2O6", "space_group": "P321", "property": "refractive index and optical absorption", "method": {"name": "r²SCAN+U by independent particles, moved to HSE06's gap, without excitons, local fields, phonons or spin–orbit coupling", "program": "dft", "known_error": "We have no test on magnets, and in our tests on 54 other crystals with direct gaps over 1.2 eV, it missed the refractive index measured below the gap by 3% on average."}, "notes": ["HSE06 can hold up moments and open a false gap in a compound that is really a metal, as many with one d electron or a mixed valence are.", "The onsets share the error of HSE06's gap. In our tests on 44 magnetic insulators of 3d metals, HSE06 missed the measured gap, mostly an edge of absorption, by 0.7 eV on average, and was usually too wide.", "The remaining notes are on the crystal's structure and ground state.", "In our tests on oxides, the gap in r²SCAN with a U missed measured ones by 0.5 eV on average, and was about as often too wide as too narrow.", "r²SCAN+U can choose the wrong magnetic order, or give one to a crystal that really has none."], "caution": "Some of these results are doubtful; see the notes after them.", "values": {"refractive_index_at_long_wavelengths": 2.12, "electronic_permittivity": 4.5, "refractive_index_at_589_nm": 2.24, "refractive_index_at_589_nm_by_polarisation": {"across c": 2.25, "along c": 2.23}, "birefringence_at_long_wavelengths": 0.081, "birefringence_at_589_nm": 0.021, "abbe_number": null, "onset_of_direct_absorption_at_1_per_μm_eV": 2.02, "onset_above_band_gap_eV": 1.02, "onset_of_direct_absorption_at_10_per_μm_eV": 3.63, "direct_absorption_at_589_nm_per_μm": 1.1, "efficiency_of_an_ideal_solar_cell_0.5_μm_thick_by_direct_absorption_percent": 14.0}, "structure": {"cell": {"a": 8.758, "c": 4.451}, "sites": [["Co", "1a", 0, 0, 0], ["Co", "2d", "1/3", "2/3", 0.4965], ["Sb", "3e", 0.3499, 0, 0], ["Sb", "3f", 0.684, 0, 0.5], ["O", "6g", 0.1068, 0.2298, 0.2378], ["O", "6g", 0.1037, 0.5638, 0.2541], ["O", "6g", 0.2152, 0.4368, 0.7394]], "relaxed_in": "r²SCAN+U (U = 2.3 eV on Co)", "starting_structure": "a calculated one from the Alexandria database"}, "ground_state": {"method": "r²SCAN+U", "program": "dft", "energy_above_hull_meV_per_atom": 77, "magnetic_order": "ferrimagnetic", "kind_of_order_is_decided_in_this_method": false}, "notes_on_the_results": {"notes": ["Every transition is moved up by 0.62 eV, which makes the least direct gap 1.08 eV, as in HSE06. The band gap in HSE06 is 1.00 eV, and without a phonon or the flip of a spin nothing is absorbed between the two.", "The transition across r²SCAN+U's least direct gap, at Γ, is weak: its Kane energy 2|p|²/m is 0.01 eV, as a mean over polarisations (0.02 across c and 0.00 along c). That is summed over the 2 transitions within about 0.03 eV of the lowest. The first transition at that point whose mean Kane energy is 1 eV or more lies 1.08 eV higher.", "Direct absorption that is under 1 per μm, but can still matter in a thick piece, begins at the least direct gap of 1.08 eV.", "Some polarisation reaches 1 per μm at 1.87 eV, and at 2.14 eV all of them do, a spread of 0.27 eV. By axis, it is first reached at 1.87 eV across c and 2.14 eV along c.", "Up to 8 eV, the mean ε₂, smoothed by 0.1 eV, has peaks of 2.0 at 4.0 eV and 3.0 at 6.8 eV.", "Light of 589 nm lies above the direct gap, so the index there is the real part of a complex one, which we haven't tested and which can change fast with the wavelength. The mean index rises by 0.0403 from 656 to 486 nm, for an Abbe number of 30.8, which doesn't count, since the crystal absorbs at or near those wavelengths.", "Sunlight (AM1.5G) offers 48.4 mA/cm² above the band gap of 1.00 eV, of which a film 500 nm thick on a mirror, with no reflection at its front, absorbs 22.1 by direct transitions. With only the radiative loss of a perfect absorber with that gap, a film's efficiency would be 14.0%. That is as uncertain as the absorption near the edge.", "The shift exceeds the gap that it corrects, so the strength of the absorption near the edge is uncertain. Where that absorption is strong, the index is uncertain too, even at long wavelengths. In a magnet one shift for all transitions is crude, and those within an ion's own shell, which colour many such crystals, are missing. If p, d or f levels of Sb form a band edge, spin–orbit coupling mixes them, which can brighten a weak or forbidden transition, though not one that parity forbids, and can shrink the spread between polarisations.", "The remaining notes are on the crystal's structure and ground state.", "The crystal lies 77 meV per atom above another structure of this formula, a measured one (COD 1530639) in space group P4_2/mnm.", "The magnetic order is undecided, since the lowest states are too close to rank with confidence.", "The gap depends on the order: in r²SCAN+U and on the same k-points, another state, with opposed spins and no net moment, has a gap that is 0.06 eV narrower."]}, "run_times": {"this_property": ["HSE06 single point with band energies, 2 runs (27 atoms, 36 k-points, bands at 3 k-points, spin-polarised): 4.0 to 6.4 min each on 16 vCPUs (Intel Xeon).", "PBEsol+U single point, 2 runs (27 atoms, 16 k-points, spin-polarised): 14 to 19 s each on 4 vCPUs (Intel Xeon).", "PBEsol+U search for the lowest filling of the orbitals (27 atoms, 16 k-points, spin-polarised, light settings): 66 s on 4 vCPUs (Intel Xeon).", "r²SCAN+U single point with independent-particle optics (27 atoms, 180 k-points, 45-point k-mesh for the optics, 211 bands, k·p interpolation between the k-points, spin-polarised): 2.4 min on 16 vCPUs (Intel Xeon).", "r²SCAN+U single point with independent-particle optics (27 atoms, 180 k-points, 1 k-point for the optics, 46 empty bands, spin-polarised): 2.9 min on 16 vCPUs (Intel Xeon).", "Together these used 4.3 vCPU-hours."]}}